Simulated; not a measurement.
{"title": "The residual resistivity of CuAl2 (θ phase) with Nb on sites of Al, 6.2 for each 100 of all its sites, which is 9% of its Al sites", "composition, at.%": {"Cu": 33.3, "Al": 60.5, "Nb": 6.2}, "the perfect crystal": "CuAl2 (θ phase), I4/mcm (140)", "series": ["The residual resistivity of CuAl2 (θ phase) with Nb on sites of Al", "The residual resistivity of CuAl2 (θ phase) with defects, about 6 for each 100 of all the crystal's sites", "The residual resistivity of aluminides with Nb on sites of Al, about 6 for each 100 of all the crystal's sites"], "method": "The Kubo–Greenwood formula, summed by our own script on the levels and velocities of plane-wave PAW DFT in VASP 6.6.1, in r²SCAN, PBEsol and LDA, all on structures that PBEsol relaxed at 400 eV on 2×2×2 k-points. Each method has one self-consistent run on each cell, on 8 other inequivalent k-points, at 400 eV, with a Gaussian smearing of 0.1 eV and the PBE PAW datasets Al, Cu and Nb_pv. The runs have no spin, and no moments were tried. A periodic cell conducts perfectly by itself, so each one's conductivity, as a mean over directions, was summed with an added scattering rate η of 0.1 to 0.5 eV (a Lorentzian's half width), and fitted to 1/(ρ + aη) + cη. The result is the cells' mean ρ, and the extrapolation is our own. The atoms are at rest, so it leaves out phonons, as well as grain boundaries, surfaces, spin–orbit coupling and localisation beyond the cell.", "structures found by": "Three supercells of different shapes each had 70 Cu and 140 Al sites. In each, 13 random Al atoms were replaced by Nb. Each cell was shaken and relaxed on the learned potential PET-MAD, and PBEsol then relaxed its atoms and its cell. The disorder is frozen in, and wasn't annealed. We didn't calculate whether the crystal would hold so much, or would hold it in this form, so a real film may instead have other defects, clusters or a second phase.", "our tests": "We compared about 680 of our results with about 3 defects for each 100 sites, in PBEsol, with the dilute limit by another method and program, which they needn't match exactly. In hosts with ample carriers, about 530 defects with no spin gave a median of 0.99 times that limit, with four fifths between 0.78 and 1.22 times, and all between 0.3 and 2.5. Another 70 weak scatterers, whose limit is under 5 µΩ·cm, gave 0.8 to 2.3 times, and 34 that were run with spin 0.2 to 1.9. In semimetals and other hosts with few carriers, 46 gave 0.1 to 3.3 times. That leaves out the cases that we call unresolved and ten whose guests lay in another place, and no larger amount was compared. The functionals share these errors, so their spread is no bound on them.", "lab check": "This method narrowly passed its lab check on crystals. r²SCAN (or PBEsol, for three with moments) was off by a factor of 1.32 on average, where our limit for passing is 1.35, against the measured residual resistivities of 21 crystals with 2 to 26% of vacancies or solutes. It gave 0.6 to 1.3 times the measured value, but 3.5 times for one nitride whose perfect crystal is unstable. It put in the right order all ten pairs that differ only in amount, and whose measured values differ by over 20%. None had interstitials or exchanged atoms, and none was of NiAl, TiN, Ru, Mo, Rh or Ir.", "results": {"r²SCAN": {"the residual resistivity, in µΩ·cm": 83.9, "the same from each cell alone, µΩ·cm": [83.9, 85.6, 82.1], "the same from η of 0.2 to 0.6 eV, µΩ·cm": 85.1, "the same for the perfect crystal, which should give zero, µΩ·cm": 0.8, "states at the Fermi level, per eV and atom": 0.35, "the perfect crystal's states there": 0.29}, "PBEsol": {"the residual resistivity, in µΩ·cm": 81.9, "the same from each cell alone, µΩ·cm": [82.3, 83.2, 80.1], "the same from η of 0.2 to 0.6 eV, µΩ·cm": 82.8, "the same for the perfect crystal, which should give zero, µΩ·cm": 0.7, "states at the Fermi level, per eV and atom": 0.38, "the perfect crystal's states there": 0.31}, "LDA": {"the residual resistivity, in µΩ·cm": 81.2, "the same from each cell alone, µΩ·cm": [81.9, 82.4, 79.3], "the same from η of 0.2 to 0.6 eV, µΩ·cm": 82.1, "the same for the perfect crystal, which should give zero, µΩ·cm": 0.7, "states at the Fermi level, per eV and atom": 0.38, "the perfect crystal's states there": 0.31}}, "the methods' range, as % of their mean": 3, "the resistivity over the number of defects for each 100 of all the sites, µΩ·cm": {"r²SCAN": 14, "PBEsol": 13, "LDA": 13}, "each element's rough share of the states at the Fermi level within the atoms' spheres, in r²SCAN, %": {"Cu": 39, "Al": 26, "Nb": 35}, "the relaxed cells, in PBEsol": {"density, g/cm³": 4.94, "the perfect crystal's density, g/cm³": 4.49, "swelling over the perfect crystal with as many sites, % by volume (unsure by 0.5 points or more)": 0.3, "the largest principal strain of any cell against the perfect crystal, at equal volumes, % (unsure by up to 2 points)": 1.6, "rms move of the atoms from their sites, Å": 0.18, "shortest and typical distance from an atom of the first element to the nearest of the second, Å": {"Nb–Nb": [2.59, 3.99], "Nb–Cu": [2.61, 2.7], "Nb–Al": [2.58, 2.68], "Cu–Cu": [2.35, 2.4], "Cu–Al": [2.39, 2.49], "Al–Al": [2.61, 2.71]}}, "the first cell": {"vectors, Å": [[-12.121, -5.933, 4.845], [-6.047, 11.883, -4.791], [-3.003, -8.958, -12.116]], "atoms, Å": [["Al", -17.31, -2.11, -9.63], ["Al", -16.08, -5.03, -9.65], ["Al", -17.2, -3.93, -7.24], ["Al", -14.19, 0.85, -12.03], ["Al", -13.17, -2.17, -12.14], ["Al", -14.25, -0.97, -9.7], ["Al", -5.11, -8.11, -9.71], ["Al", -10.06, -0.95, -12.23], ["Al", -11.14, 1.88, -12.16], ["Al", -13.88, -4.67, -7.23], ["Al", -13.14, -9.93, -4.81], ["Al", -13.06, -7.95, -7.25], ["Al", -14.18, -6.87, -4.83], ["Al", -10.67, -1.74, -9.73], ["Al", -10.12, -6.98, -7.23], ["Al", -10.07, -5.02, -9.76], ["Al", -11.2, -3.85, -7.31], ["Al", -8.16, 0.93, -12.15], ["Al", -6.92, -3.89, -9.69], ["Al", -6.85, -2.05, -12.12], ["Al", -8.05, -0.92, -9.69], ["Al", -8.19, -5.05, -7.3], ["Al", -13.13, 1.94, -9.59], ["Al", -7.03, -8.07, -7.24], ["Al", -8.17, -6.93, -4.86], ["Al", -4.96, -1.97, -9.82], ["Al", -4.08, -6.92, -7.26], ["Al", -4.0, -5.01, -9.67], ["Al", -5.15, -3.89, -7.32], ["Al", -11.23, -8.03, -4.89], ["Al", -16.14, -0.91, -7.21], ["Al", -16.19, 0.87, -9.62], ["Al", -17.33, 1.98, -7.21], ["Al", -14.09, 0.99, -7.21], ["Al", -13.22, -2.09, -7.23], ["Al", -14.17, -0.95, -4.67], ["Al", -11.21, 3.87, -9.6], ["Al", -9.88, -0.74, -7.22], ["Al", -10.15, 0.98, -9.63], ["Al", -2.11, -5.04, -7.24], ["Al", -7.1, 1.94, -9.66], ["Al", -7.08, 3.84, -12.06], ["Al", -8.15, 4.94, -9.63], ["Al", -10.61, -1.62, -4.8], ["Al", -10.07, -6.98, -2.45], ["Al", -10.12, -5.03, -4.85], ["Al", -11.26, -3.93, -2.32], ["Al", -7.89, 1.01, -7.05], ["Al", -7.18, -3.82, -4.89], ["Al", -7.06, -1.94, -7.18], ["Al", -17.26, -2.09, -4.79], ["Al", -3.89, -0.9, -7.34], ["Al", -16.1, -5.02, -4.87], ["Al", -5.06, 2.02, -7.28], ["Al", -5.13, -2.03, -4.82], ["Al", -10.28, 4.84, -7.22], ["Al", -4.0, -5.06, -4.92], ["Al", -4.84, -4.06, -2.5], ["Al", -14.0, -4.85, -2.51], ["Al", -19.17, 1.95, -4.81], ["Al", -13.17, -7.98, -2.43], ["Al", -14.13, -6.84, -0.01], ["Al", -17.26, 3.84, -4.78], ["Al", -16.11, -0.9, -2.46], ["Al", -16.12, 0.9, -4.73], ["Al", -17.14, 1.94, -2.36], ["Al", -8.17, -5.07, -2.42], ["Al", -13.12, 1.95, -4.84], ["Al", -14.16, 4.91, -4.86], ["Al", -13.12, -2.02, -2.34], ["Al", -14.0, -0.92, -0.04], ["Al", -9.71, -0.92, -2.35], ["Al", -10.09, 1.05, -4.86], ["Al", -11.21, 2.04, -2.48], ["Al", -8.2, 6.74, -7.26], ["Al", -7.01, 3.85, -7.24], ["Al", -8.17, 4.9, -4.76], ["Al", -11.08, -2.02, -0.01], ["Al", -16.2, 4.98, -2.39], ["Al", -10.13, -4.99, 0.04], ["Al", -11.22, -3.95, 2.39], ["Al", -7.76, 0.96, -2.48], ["Al", -7.14, -3.87, 0.06], ["Al", -7.91, -1.0, -0.05], ["Al", -4.83, 4.17, -4.84], ["Al", -3.91, -1.07, -2.35], ["Al", -3.83, 1.07, -4.84], ["Al", -5.07, 2.05, -2.31], ["Al", -2.05, 0.98, -2.41], ["Al", -7.07, 7.9, -4.74], ["Al", -6.99, 9.79, -7.2], ["Al", -2.08, -1.07, 0.02], ["Al", -14.29, 6.88, -2.36], ["Al", -13.03, 2.04, -0.01], ["Al", -13.16, 3.85, -2.46], ["Al", -17.27, -3.94, -12.05], ["Al", -5.09, -2.13, -0.03], ["Al", -10.24, 4.91, -2.36], ["Al", -10.15, 6.7, -4.73], ["Al", -11.27, 7.92, -2.35], ["Al", -14.11, -4.94, -11.91], ["Al", -12.98, -9.86, -9.64], ["Al", -9.83, 0.93, 0.07], ["Al", -14.14, -6.83, -9.63], ["Al", -8.17, 6.8, -2.37], ["Al", -7.06, 3.8, -2.31], ["Al", -11.13, -4.0, -12.1], ["Al", -17.28, 3.87, 0.09], ["Al", -3.88, 5.13, -2.31], ["Al", -16.01, 0.92, -0.04], ["Al", -7.92, -1.07, -14.55], ["Al", -11.05, -7.97, -9.7], ["Al", -16.19, -1.01, -12.06], ["Al", -10.1, -11.0, -9.63], ["Al", -11.2, -9.9, -7.28], ["Al", -8.02, -5.02, -12.05], ["Al", -6.97, -10.05, -9.67], ["Al", -3.98, 0.95, 0.06], ["Al", -8.17, -6.94, -9.7], ["Al", -17.02, -7.91, -9.58], ["Al", -4.01, -6.97, -12.1], ["Al", -13.06, -1.99, 2.39], ["Al", -4.96, -3.93, -12.12], ["Al", -14.2, -11.02, -7.24], ["Al", -19.26, -4.03, -9.67], ["Al", -19.22, -2.08, -12.05], ["Al", -14.21, -12.86, -4.84], ["Cu", -18.12, -5.92, -8.47], ["Cu", -6.1, 0.02, -10.93], ["Cu", -15.25, -2.99, -10.84], ["Cu", -15.24, -2.94, -8.45], ["Cu", -12.24, -0.18, -13.27], ["Cu", -12.16, -0.12, -10.87], ["Cu", -15.08, -8.96, -6.05], ["Cu", -15.18, -8.95, -3.62], ["Cu", -12.07, -5.93, -8.45], ["Cu", -12.12, -5.92, -6.02], ["Cu", -8.92, -2.94, -10.96], ["Cu", -9.02, -3.03, -8.52], ["Cu", -9.13, -9.0, -6.05], ["Cu", -15.3, 2.87, -8.46], ["Cu", -6.12, -6.01, -8.49], ["Cu", -6.14, -5.91, -6.08], ["Cu", -18.22, -0.06, -8.4], ["Cu", -18.21, -0.08, -5.99], ["Cu", -15.2, -2.92, -6.0], ["Cu", -15.2, -3.02, -3.65], ["Cu", -12.16, -0.23, -8.47], ["Cu", -12.18, -0.22, -6.02], ["Cu", -9.16, 2.94, -10.87], ["Cu", -9.06, 2.92, -8.46], ["Cu", -12.12, -6.0, -3.65], ["Cu", -12.06, -6.05, -1.22], ["Cu", -9.16, -3.0, -6.14], ["Cu", -9.21, -3.13, -3.58], ["Cu", -6.02, -0.05, -8.5], ["Cu", -5.8, 0.02, -6.07], ["Cu", -6.11, -5.82, -3.71], ["Cu", -12.18, 6.11, -6.02], ["Cu", -3.11, -2.96, -6.05], ["Cu", -2.93, -2.98, -3.67], ["Cu", -6.11, 5.88, -8.42], ["Cu", -6.14, 5.93, -6.0], ["Cu", -15.32, 2.88, -6.03], ["Cu", -15.23, 2.99, -3.62], ["Cu", -15.18, -2.89, -1.24], ["Cu", -3.07, 3.11, -3.54], ["Cu", -12.05, -0.14, -3.58], ["Cu", -11.82, 0.02, -1.19], ["Cu", -9.0, 2.96, -6.05], ["Cu", -9.04, 2.88, -3.56], ["Cu", -12.12, -6.02, 1.22], ["Cu", -12.19, -5.98, 3.65], ["Cu", -9.11, -3.03, -1.16], ["Cu", -9.12, -2.91, 1.27], ["Cu", -5.71, 0.04, -3.61], ["Cu", -5.88, -0.08, -1.16], ["Cu", -9.01, 8.76, -6.01], ["Cu", -9.23, 8.73, -3.61], ["Cu", -15.22, 3.06, -1.15], ["Cu", -18.1, -6.0, -10.89], ["Cu", -12.29, 5.98, -3.55], ["Cu", -12.26, 5.89, -1.15], ["Cu", -11.97, 0.07, 1.22], ["Cu", -15.03, -9.0, -8.48], ["Cu", -9.18, 2.95, -1.17], ["Cu", -12.14, -5.93, -10.83], ["Cu", -6.09, 5.85, -3.58], ["Cu", -9.03, -3.04, -13.32], ["Cu", -12.19, -11.97, -8.45], ["Cu", -12.16, -11.94, -6.04], ["Cu", -8.95, -9.08, -10.81], ["Cu", -9.07, -9.01, -8.42], ["Cu", -3.0, 3.01, -1.16], ["Cu", -5.98, -5.99, -10.86], ["Cu", -9.1, 2.93, -15.7], ["Cu", -9.11, 2.98, -13.28], ["Nb", -15.77, -6.61, -7.26], ["Nb", -12.7, -3.41, -9.7], ["Nb", -9.97, 0.66, -14.53], ["Nb", -12.58, -3.37, -4.79], ["Nb", -11.3, 2.03, -7.21], ["Nb", -7.96, -0.86, -4.71], ["Nb", -13.13, 3.87, -7.24], ["Nb", -14.14, 0.93, -2.35], ["Nb", -13.09, -3.85, 0.08], ["Nb", -11.18, 3.86, -4.8], ["Nb", -6.66, 2.31, -4.82], ["Nb", -6.83, -2.28, -2.45], ["Nb", -6.93, 2.05, 0.06]]}, "run_times": ["relaxations with the learned potential PET-MAD, and not DFT, 4 runs (210 atoms): 33 to 43 s each on 4 vCPUs (AMD EPYC, Intel Xeon).", "PBEsol relaxation, in VASP, 6 runs (210 atoms): 405 to 10,667 s each on 32 vCPUs (AMD EPYC, Intel Xeon).", "r²SCAN single point with optical matrix elements, in VASP, 6 runs (210 atoms): 1,344 to 5,549 s each on 32 vCPUs (AMD EPYC, Intel Xeon).", "PBEsol single point with optical matrix elements, in VASP, 6 runs (210 atoms): 1,406 to 3,196 s each on 32 vCPUs (AMD EPYC, Intel Xeon).", "LDA single point with optical matrix elements, in VASP, 6 runs (210 atoms): 1,183 to 2,269 s each on 32 vCPUs (AMD EPYC, Intel Xeon)."]}